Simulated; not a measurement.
{"series": "A molecule breaks one of a surface atom's bonds (the etchant: H₂O; the proton's relay: none; the surface: α-cristobalite SiO₂(101) with 4.9 single silanols per nm²; the site: 1; the bond: to *O (a back bond); the atom's end groups: F₃; the atom's bonds to the solid: 1; the earlier steps: 2 × HF)", "what_changes": "the reacting element", "about": "These values are gathered from the members' own records, and the series may have further members that aren't given here. A pair of members is compared in the methods that have both. The methods disagree on it if two put it in opposite orders, each by more than any stated margin, and it's otherwise too close to tell if one is within that margin. Signs are counted likewise. A percentage is null where the mean size is within the margin. Agreement between methods doesn't show that they're right.", "quantities": [{"quantity": "the barrier from the lowest earlier minimum on the surface to the saddle, in eV", "methods_and_checks": [{"for": ["Ge", "Sn", "Ti", "Zr"], "about": "Plane-wave PAW DFT on slabs in VASP 6.6.1, with no zero-point terms. A learned potential proposed the structures, r²SCAN+rVV10 converged them, and any other method is a single point on those. Where 17 saddles from the same search were set against experiments, mostly for small molecules on silicon and metals, r²SCAN+rVV10's energy from the gas was off by 0.38 eV on average (70% of their mean size), and too low in 16. Against seven measured activation energies of eliminations from silanes, halodisilanes and germanes in the gas, r²SCAN+rVV10 with zero-point terms was off by 0.18 eV on average (8%), and missed our mark on the changes between like reactions (0.28 eV off, or about 100% of their mean size). On those molecules ωB97M-V (7%) and CCSD(T) (5%) met our marks. The highest step of one atom's removal didn't predict the measured activation energies of eight whole etches of Si and SiO₂, and missed our mark. Three of those, all by halogens or their atoms, had a stage for which no path to a stable product was found, and the other five were off by 0.8 eV on average (about 80%). These checks, and any counts of repeated searches, are from calculations in our DFT code, another code. The quickest 26 of 28 steps that were searched afresh in both codes had the same sort of outcome, though in one a search found only a part of the path. Their r²SCAN+rVV10 barriers and other energies differed by a mean 0.018 eV (under 2%), and by at most 0.05 eV but for two reaction energies (0.13 and 0.28 eV), whose searches probably found different products. The other 2 weren't compared. RPBE has no dispersion term, so can put a state that dispersion binds, as it does a large adsorbed molecule, far too high. The methods' agreement is therefore also counted without it. A value “on a cluster” is a hybrid's on the slab, corrected to the named method on a cluster that is cut from it, and so isn't independent of that hybrid's."}, {"for": ["Hf"], "about": "Plane-wave PAW DFT on slabs in VASP 6.6.1, with no zero-point terms. A learned potential proposed the structures, r²SCAN+rVV10 converged them, and any other method is a single point on those. Where 17 saddles from the same search were set against experiments, mostly for small molecules on silicon and metals, r²SCAN+rVV10's energy from the gas was off by 0.38 eV on average (70% of their mean size), and too low in 16. Against seven measured activation energies of eliminations from silanes, halodisilanes and germanes in the gas, r²SCAN+rVV10 with zero-point terms was off by 0.18 eV on average (8%), and missed our mark on the changes between like reactions (0.28 eV off, or about 100% of their mean size). On those molecules ωB97M-V (7%) and CCSD(T) (5%) met our marks. The highest step of one atom's removal didn't predict the measured activation energies of eight whole etches of Si and SiO₂, and missed our mark. Three of those, all by halogens or their atoms, had a stage for which no path to a stable product was found, and the other five were off by 0.8 eV on average (about 80%). These checks, and any counts of repeated searches, are from calculations in our DFT code, another code. The quickest 26 of 28 steps that were searched afresh in both codes had the same sort of outcome, though in one a search found only a part of the path. Their r²SCAN+rVV10 barriers and other energies differed by a mean 0.018 eV (under 2%), and by at most 0.05 eV but for two reaction energies (0.13 and 0.28 eV), whose searches probably found different products. The other 2 weren't compared. RPBE has no dispersion term, so can put a state that dispersion binds, as it does a large adsorbed molecule, far too high. The methods' agreement is therefore also counted without it."}]}, {"quantity": "the largest rise on the whole way from the reactants to the products, any desorption included, in eV", "methods_and_checks": [{"for": ["Ge", "Sn", "Ti", "Zr"], "about": "Plane-wave PAW DFT on slabs in VASP 6.6.1, with no zero-point terms. A learned potential proposed the structures, r²SCAN+rVV10 converged them, and any other method is a single point on those. Where 17 saddles from the same search were set against experiments, mostly for small molecules on silicon and metals, r²SCAN+rVV10's energy from the gas was off by 0.38 eV on average (70% of their mean size), and too low in 16. Against seven measured activation energies of eliminations from silanes, halodisilanes and germanes in the gas, r²SCAN+rVV10 with zero-point terms was off by 0.18 eV on average (8%), and missed our mark on the changes between like reactions (0.28 eV off, or about 100% of their mean size). On those molecules ωB97M-V (7%) and CCSD(T) (5%) met our marks. The highest step of one atom's removal didn't predict the measured activation energies of eight whole etches of Si and SiO₂, and missed our mark. Three of those, all by halogens or their atoms, had a stage for which no path to a stable product was found, and the other five were off by 0.8 eV on average (about 80%). These checks, and any counts of repeated searches, are from calculations in our DFT code, another code. The quickest 26 of 28 steps that were searched afresh in both codes had the same sort of outcome, though in one a search found only a part of the path. Their r²SCAN+rVV10 barriers and other energies differed by a mean 0.018 eV (under 2%), and by at most 0.05 eV but for two reaction energies (0.13 and 0.28 eV), whose searches probably found different products. The other 2 weren't compared. RPBE has no dispersion term, so can put a state that dispersion binds, as it does a large adsorbed molecule, far too high. The methods' agreement is therefore also counted without it. A value “on a cluster” is a hybrid's on the slab, corrected to the named method on a cluster that is cut from it, and so isn't independent of that hybrid's."}, {"for": ["Hf"], "about": "Plane-wave PAW DFT on slabs in VASP 6.6.1, with no zero-point terms. A learned potential proposed the structures, r²SCAN+rVV10 converged them, and any other method is a single point on those. Where 17 saddles from the same search were set against experiments, mostly for small molecules on silicon and metals, r²SCAN+rVV10's energy from the gas was off by 0.38 eV on average (70% of their mean size), and too low in 16. Against seven measured activation energies of eliminations from silanes, halodisilanes and germanes in the gas, r²SCAN+rVV10 with zero-point terms was off by 0.18 eV on average (8%), and missed our mark on the changes between like reactions (0.28 eV off, or about 100% of their mean size). On those molecules ωB97M-V (7%) and CCSD(T) (5%) met our marks. The highest step of one atom's removal didn't predict the measured activation energies of eight whole etches of Si and SiO₂, and missed our mark. Three of those, all by halogens or their atoms, had a stage for which no path to a stable product was found, and the other five were off by 0.8 eV on average (about 80%). These checks, and any counts of repeated searches, are from calculations in our DFT code, another code. The quickest 26 of 28 steps that were searched afresh in both codes had the same sort of outcome, though in one a search found only a part of the path. Their r²SCAN+rVV10 barriers and other energies differed by a mean 0.018 eV (under 2%), and by at most 0.05 eV but for two reaction energies (0.13 and 0.28 eV), whose searches probably found different products. The other 2 weren't compared. RPBE has no dispersion term, so can put a state that dispersion binds, as it does a large adsorbed molecule, far too high. The methods' agreement is therefore also counted without it."}]}, {"quantity": "the saddle's energy from the gas, in eV"}, {"quantity": "the adsorption energy, in eV", "methods_and_checks": [{"for": ["Ge", "Sn", "Ti", "Zr"], "about": "Plane-wave PAW DFT on slabs in VASP 6.6.1, with no zero-point terms. A learned potential proposed the structures, r²SCAN+rVV10 converged them, and any other method is a single point on those. Where 17 saddles from the same search were set against experiments, mostly for small molecules on silicon and metals, r²SCAN+rVV10's energy from the gas was off by 0.38 eV on average (70% of their mean size), and too low in 16. Against seven measured activation energies of eliminations from silanes, halodisilanes and germanes in the gas, r²SCAN+rVV10 with zero-point terms was off by 0.18 eV on average (8%), and missed our mark on the changes between like reactions (0.28 eV off, or about 100% of their mean size). On those molecules ωB97M-V (7%) and CCSD(T) (5%) met our marks. The highest step of one atom's removal didn't predict the measured activation energies of eight whole etches of Si and SiO₂, and missed our mark. Three of those, all by halogens or their atoms, had a stage for which no path to a stable product was found, and the other five were off by 0.8 eV on average (about 80%). These checks, and any counts of repeated searches, are from calculations in our DFT code, another code. The quickest 26 of 28 steps that were searched afresh in both codes had the same sort of outcome, though in one a search found only a part of the path. Their r²SCAN+rVV10 barriers and other energies differed by a mean 0.018 eV (under 2%), and by at most 0.05 eV but for two reaction energies (0.13 and 0.28 eV), whose searches probably found different products. The other 2 weren't compared. RPBE has no dispersion term, so can put a state that dispersion binds, as it does a large adsorbed molecule, far too high. The methods' agreement is therefore also counted without it. A value “on a cluster” is a hybrid's on the slab, corrected to the named method on a cluster that is cut from it, and so isn't independent of that hybrid's."}, {"for": ["Hf"], "about": "Plane-wave PAW DFT on slabs in VASP 6.6.1, with no zero-point terms. A learned potential proposed the structures, r²SCAN+rVV10 converged them, and any other method is a single point on those. Where 17 saddles from the same search were set against experiments, mostly for small molecules on silicon and metals, r²SCAN+rVV10's energy from the gas was off by 0.38 eV on average (70% of their mean size), and too low in 16. Against seven measured activation energies of eliminations from silanes, halodisilanes and germanes in the gas, r²SCAN+rVV10 with zero-point terms was off by 0.18 eV on average (8%), and missed our mark on the changes between like reactions (0.28 eV off, or about 100% of their mean size). On those molecules ωB97M-V (7%) and CCSD(T) (5%) met our marks. The highest step of one atom's removal didn't predict the measured activation energies of eight whole etches of Si and SiO₂, and missed our mark. Three of those, all by halogens or their atoms, had a stage for which no path to a stable product was found, and the other five were off by 0.8 eV on average (about 80%). These checks, and any counts of repeated searches, are from calculations in our DFT code, another code. The quickest 26 of 28 steps that were searched afresh in both codes had the same sort of outcome, though in one a search found only a part of the path. Their r²SCAN+rVV10 barriers and other energies differed by a mean 0.018 eV (under 2%), and by at most 0.05 eV but for two reaction energies (0.13 and 0.28 eV), whose searches probably found different products. The other 2 weren't compared. RPBE has no dispersion term, so can put a state that dispersion binds, as it does a large adsorbed molecule, far too high. The methods' agreement is therefore also counted without it."}], "agreement": {"margin": 0.03, "all methods but RPBE and ωB97M-V on a cluster": {"on_each_pair's_order": {"agree": 9, "disagree": 0, "too_close_to_tell": 1}}, "all methods": {"on_each_pair's_order": {"agree": 8, "disagree": 1, "too_close_to_tell": 1}}, "HSE06-D3(BJ) against r²SCAN+rVV10": {"on_each_pair's_order": {"agree": 9, "disagree": 0, "too_close_to_tell": 1}, "mean_difference": 0.138, "mean_absolute_difference_as_percent_of_the_mean_size": 15.2}, "rev-vdW-DF2 against r²SCAN+rVV10": {"on_each_pair's_order": {"agree": 9, "disagree": 0, "too_close_to_tell": 1}, "mean_difference": 0.104, "mean_absolute_difference_as_percent_of_the_mean_size": 11.4}, "RPBE against r²SCAN+rVV10": {"on_each_pair's_order": {"agree": 9, "disagree": 1}, "mean_difference": 0.6, "mean_absolute_difference_as_percent_of_the_mean_size": 65.9}, "ωB97M-V on a cluster against r²SCAN+rVV10": {"on_each_pair's_order": {"agree": 2, "disagree": 0, "too_close_to_tell": 1}, "mean_difference": 0.137, "mean_absolute_difference_as_percent_of_the_mean_size": 14.9}}}, {"quantity": "the reaction energy, in eV", "methods_and_checks": [{"for": ["Ge", "Sn", "Ti", "Zr"], "about": "Plane-wave PAW DFT on slabs in VASP 6.6.1, with no zero-point terms. A learned potential proposed the structures, r²SCAN+rVV10 converged them, and any other method is a single point on those. Where 17 saddles from the same search were set against experiments, mostly for small molecules on silicon and metals, r²SCAN+rVV10's energy from the gas was off by 0.38 eV on average (70% of their mean size), and too low in 16. Against seven measured activation energies of eliminations from silanes, halodisilanes and germanes in the gas, r²SCAN+rVV10 with zero-point terms was off by 0.18 eV on average (8%), and missed our mark on the changes between like reactions (0.28 eV off, or about 100% of their mean size). On those molecules ωB97M-V (7%) and CCSD(T) (5%) met our marks. The highest step of one atom's removal didn't predict the measured activation energies of eight whole etches of Si and SiO₂, and missed our mark. Three of those, all by halogens or their atoms, had a stage for which no path to a stable product was found, and the other five were off by 0.8 eV on average (about 80%). These checks, and any counts of repeated searches, are from calculations in our DFT code, another code. The quickest 26 of 28 steps that were searched afresh in both codes had the same sort of outcome, though in one a search found only a part of the path. Their r²SCAN+rVV10 barriers and other energies differed by a mean 0.018 eV (under 2%), and by at most 0.05 eV but for two reaction energies (0.13 and 0.28 eV), whose searches probably found different products. The other 2 weren't compared. RPBE has no dispersion term, so can put a state that dispersion binds, as it does a large adsorbed molecule, far too high. The methods' agreement is therefore also counted without it. A value “on a cluster” is a hybrid's on the slab, corrected to the named method on a cluster that is cut from it, and so isn't independent of that hybrid's."}, {"for": ["Hf"], "about": "Plane-wave PAW DFT on slabs in VASP 6.6.1, with no zero-point terms. A learned potential proposed the structures, r²SCAN+rVV10 converged them, and any other method is a single point on those. Where 17 saddles from the same search were set against experiments, mostly for small molecules on silicon and metals, r²SCAN+rVV10's energy from the gas was off by 0.38 eV on average (70% of their mean size), and too low in 16. Against seven measured activation energies of eliminations from silanes, halodisilanes and germanes in the gas, r²SCAN+rVV10 with zero-point terms was off by 0.18 eV on average (8%), and missed our mark on the changes between like reactions (0.28 eV off, or about 100% of their mean size). On those molecules ωB97M-V (7%) and CCSD(T) (5%) met our marks. The highest step of one atom's removal didn't predict the measured activation energies of eight whole etches of Si and SiO₂, and missed our mark. Three of those, all by halogens or their atoms, had a stage for which no path to a stable product was found, and the other five were off by 0.8 eV on average (about 80%). These checks, and any counts of repeated searches, are from calculations in our DFT code, another code. The quickest 26 of 28 steps that were searched afresh in both codes had the same sort of outcome, though in one a search found only a part of the path. Their r²SCAN+rVV10 barriers and other energies differed by a mean 0.018 eV (under 2%), and by at most 0.05 eV but for two reaction energies (0.13 and 0.28 eV), whose searches probably found different products. The other 2 weren't compared. RPBE has no dispersion term, so can put a state that dispersion binds, as it does a large adsorbed molecule, far too high. The methods' agreement is therefore also counted without it."}]}]}